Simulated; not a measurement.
{"formula": "CsMnAs", "space_group": "P4/nmm", "property": "band gap and magnetic moments under pressure", "method": {"name": "r²SCAN+rVV10, from cells of slightly less and more volume with the shape and atoms relaxed, at 0 K", "program": "dft", "known_error": "In our tests of r²SCAN on nine mostly stiff crystals without moments, the gap's dE/d ln V was on average 1.0 eV from the measured one and its dE/dP 7 meV per GPa, though a soft crystal's error per GPa can be many times that, and those tests say nothing of a magnet's slopes."}, "notes": ["Its molecules, chains or layers are only weakly bound to one another, so the modulus, and any slope per GPa, is rough.", "The remaining notes are on the crystal's structure and ground state.", "Without a U, the gap in r²SCAN+rVV10 of a compound with moments on an open d shell can be several times too narrow.", "r²SCAN+rVV10 can choose the wrong magnetic order, or give one to a crystal that really has none."], "caution": "The crystal's structure or ground state is in some doubt; see the notes after the results.", "structure": {"origin_choice": 2, "cell": {"a": 4.389, "c": 8.779}, "sites": [["Cs", "2c", 0.25, 0.25, 0.3537], ["Mn", "2a", 0.75, 0.25, 0], ["As", "2c", 0.25, 0.25, 0.8413]], "relaxed_in": "r²SCAN+rVV10", "starting_structure": "a calculated one from the Materials Project"}, "values": {"gap_slope_with_pressure_meV_per_GPa": -133, "gap_slope_with_log_volume_eV": 3.12, "least_direct_gap_slope_with_log_volume_eV": 3.18, "log_moment_slope_with_log_volume": 0.13, "hydrostatic_bulk_modulus_GPa": 23.5}, "ground_state": {"method": "r²SCAN+rVV10", "program": "dft", "energy_above_hull_meV_per_atom": 0, "band_gap_eV": 1.02, "magnetic_order": "antiferromagnetic"}, "notes_on_the_results": {"notes": ["With 2% less and more volume (steps of 0.02 in ln V), and the shape and atoms relaxed, in the same magnetic order, the pressure changes by +0.52 and −0.42 GPa, which is a bulk modulus of 23.5 GPa. Each 1% of volume changes a by 0.19% and c by 0.62%.", "The r²SCAN+rVV10 gap changes by −63 meV when squeezed and by +62 meV when stretched, so dE/d ln V is 3.12 eV and dE/dP is −133.1 meV per GPa.", "The least direct gap changes by −65 meV when squeezed and by +62 meV when stretched, so its dE/d ln V is 3.18 eV and its dE/dP is −135.7 meV per GPa.", "The integral of the spin density's size, which is 1.53 μB per atom, changes by −0.28% when squeezed and by +0.26% when stretched, so d ln m/d ln V is 0.13.", "The remaining notes are on the crystal's structure and ground state.", "The crystal's relaxation moved far from the starting structure."]}, "run_times": {"this_property": ["r²SCAN+rVV10 relaxation in a fixed cell, 7 runs (12 atoms, 144 k-points, spin-polarised): from 14 s (2 steps) to 25 s (4 steps) on 16 vCPUs (AMD EPYC), summing to 2.2 min.", "r²SCAN+rVV10 single point with band energies, 3 runs (12 atoms, 144 k-points, spin-polarised): from 13 s (bands at 27 k-points) to 16 s (bands at 26 k-points) on 16 vCPUs (AMD EPYC), summing to 42 s.", "Together these used 47 vCPU-minutes."]}}